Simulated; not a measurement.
{"formula": "LaPtAlGe2", "space_group": "I4mm", "property": "plasma frequency and Fermi velocity", "method": {"name": "r²SCAN", "program": "The DFT code and BoltzTraP2 26.3.1", "known_error": "In our tests on 28 metals, its plasma frequencies missed the measured ones by 13% in the median and were mostly too high, most of all in the magnets Fe and FeSn, at 1.7 and 2.6 times the measured."}, "notes": ["BoltzTraP2 interpolated the bands from 444 irreducible k-points. The sums over the Fermi surface are at 300 K, without spin–orbit coupling. The plasma frequency is Drude's, unscreened. All electrons are taken to have one mean free path λ, which isn't calculated. Correlations that make electrons heavier are left out."], "values": {"plasma_frequency_eV": 5.01, "rms_fermi_velocity_1e5_m_per_s": 7.05, "resistivity_times_mean_free_path_1e-16_ohm_m2": 14.7, "lowest_plasma_frequency_eV": 4.1, "highest_plasma_frequency_eV": 5.41, "resistivity_times_mean_free_path_along_best_axis_1e-16_ohm_m2": 12.7, "resistivity_times_mean_free_path_along_worst_axis_1e-16_ohm_m2": 21.6}, "structure": {"cell": {"a": 4.5, "c": 9.953}, "sites": [["La", "2a", 0, 0, 0], ["Pt", "2a", 0, 0, 0.3613], ["Al", "2a", 0, 0, 0.6046], ["Ge", "4b", 0, 0.5, 0.2459]], "relaxed_in": "r²SCAN", "starting_structure": "a calculated one from the Open Quantum Materials Database"}, "ground_state": {"method": "r²SCAN", "program": "dft", "energy_above_hull_meV_per_atom": 79, "magnetic_order": "none"}, "notes_on_the_results": {"notes": ["The plasma frequency is 5.41 eV in the ab plane and 4.10 along c, with a root mean square of 5.01. On their own k-mesh, these sums have 0.39 states per eV and atom at the Fermi level.", "The resistivity times λ is 12.7 × 10⁻¹⁶ Ω m² in the ab plane and 21.6 along c, with a harmonic mean of 14.7."]}, "run_times": {"this_property": ["r²SCAN single point with band energies, 4 runs (5 atoms, 432 k-points): from 7 s (bands at 84 k-points) to 16 s (bands at 320 k-points) on 4 vCPUs (AMD EPYC), summing to 54 s.", "r²SCAN single point with band energies (5 atoms, 432 k-points, bands at 444 k-points): 9 s on 16 vCPUs (AMD EPYC).", "BoltzTraP2, band interpolation and Boltzmann transport, 3 runs (5 atoms, 3 bands): from 6 s (180 irreducible k-points) to 7 s (84 irreducible k-points) on 4 vCPUs (AMD EPYC), summing to 19 s.", "Together these used 7.3 vCPU-minutes."]}}